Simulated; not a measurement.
{"formula": "PdAuTeO6", "space_group": "C2/c", "property": "lattice thermal conductivity", "of": {"temperature_K": 300}, "method": {"name": "the phonons' Boltzmann equation with three-phonon, four-phonon and isotope scattering but none by spins, and wave-like tunnelling between branches, on forces from r²SCAN", "program": "The DFT code, phono3py 4.13 and FourPhonon 1.3, with our own scripts for the force constants", "known_error": "In our test of r²SCAN near 300 K on 44 crystals that are bonded in three dimensions, it lay typically 13% above single crystals' measured values and 50% above polycrystals', and one in ten was off by a factor of 2. None of those was a metal or a magnet, or held hydrogen."}, "notes": ["The conductivity is a mean over directions, for the perfect lattice as it is at 0 K, whether or not that survives to this temperature.", "The force constants were fitted to the forces in 38 randomly displaced supercells, with Born charges found by perturbation theory with PBEsol+U, on the crystal as relaxed in that, with a U of 2.5 eV on Au.", "The forces are those of the antiferromagnetic state that was calculated, at 0 K. Heat that the spins carry is left out, and so is their scattering of phonons. That scattering would lower the lattice's part, above all where the spins are disordered. In our test at 300 K, MnF₂, MnO and MnTe, and NiO and Fe₂O₃ with a U, came out at 0.7 to 1.4 times their measured conductivities, but Cr₂O₃ at 3.4 times.", "The strongest bonds set the cubic forces' share, which says little of a loosely held atom.", "The carriers' medians are weighted by the heat that each mode carries, and that of the free path needn't be the product of the other two. These medians follow whichever modes still carry the heat, so more scattering can raise them.", "The carriers' speed along a direction is only its part that way, and the figures that name no direction are of the mean.", "Branches are counted from the lowest at each wavevector.", "The phonons' mesh has 350 wavevectors, and a listed mode's share of the heat is that of all its equivalent wavevectors together. The modes nearest Γ also stand for the longer waves that the mesh misses, so their shares, and those of the lowest frequencies, depend on the mesh.", "Tunnelling between branches is in the conductivity, and is left out of the shares of the heat and of the medians.", "The crystal is taken as perfectly ordered, and any mixing of its elements on one kind of site, as in a solid solution, would usually lower the conductivity, and greatly if their masses differ widely.", "An element's sites are numbered in the order in which the structure lists them.", "The heat capacity and the diffusivity too are the vibrations' alone.", "Wavevectors q are in the reciprocal axes of the conventional cell.", "The values leave out spin–orbit coupling.", "The remaining notes are on the crystal's structure and ground state.", "r²SCAN can choose the wrong magnetic order, or give one to a crystal that really has none."], "caution": "The crystal's structure or ground state is in some doubt; see the notes after the results.", "values": {"conductivity_W_per_m_K": 11, "conductivity_by_axis_W_per_m_K": {"a": 13, "b": 14, "c": 5.8}, "principal_conductivities_W_per_m_K": [5.7, 14, 14], "isotopically_pure_conductivity_W_per_m_K": 11, "conductivity_in_100_nm_grains_W_per_m_K": 6.6, "conductivity_by_axis_within_one_100_nm_grain_W_per_m_K": {"a": 8.1, "b": 8.0, "c": 3.5}, "frequency_below_which_heat_is_carried_in_100_nm_grains_cm-1": {"50%": 77, "90%": 186}, "percent_of_heat_by_the_lowest_three_branches_in_100_nm_grains": 46, "lattice_thermal_diffusivity_mm2_per_s": 4.5, "isochoric_heat_capacity_MJ_per_m3_K": 2.5, "heat_carriers": {"median_free_path_nm": 53, "median_speed_km_per_s": 2.4, "median_lifetime_ps": 24, "percent_of_heat_capacity_that_carries_half_the_heat": 1.5}, "heat_carriers_along_the_best_direction": {"median_speed_km_per_s": 1.9, "median_lifetime_ps": 24, "percent_of_heat_capacity_that_carries_half_the_heat": 0.9}, "heat_carriers_along_the_worst_direction": {"median_speed_km_per_s": 1.4, "median_lifetime_ps": 25, "percent_of_heat_capacity_that_carries_half_the_heat": 0.77}, "frequency_below_which_heat_is_carried_cm-1": {"50%": 60, "90%": 165}, "percent_of_heat_by_frequency_cm-1": {"0 to 25": 7, "25 to 50": 30, "50 to 75": 29, "75 to 100": 11, "100 to 125": 8, "125 to 150": 4, "150 to 175": 4, "175 to 200": 2, "200 to 225": 1, "over 225": 4}, "percent_of_heat_by_branch": {"1": 17, "2": 24, "3": 22, "4": 6, "5": 6, "6": 4, "7 to 54": 21}, "modes_that_carry_the_most_heat": [{"branch": 3, "at": "q = (0, 1/5, 0)", "equivalent_wavevectors": 2, "frequency_cm-1": 39, "speed_km_per_s": 5.1, "lifetime_ps": 120, "percent_of_heat": 4.8}, {"branch": 2, "at": "q = (0, 1/5, 0)", "equivalent_wavevectors": 2, "frequency_cm-1": 22, "speed_km_per_s": 2.9, "lifetime_ps": 210, "percent_of_heat": 2.8}, {"branch": 3, "at": "q = (0, 1/5, 1/5)", "equivalent_wavevectors": 4, "frequency_cm-1": 45, "speed_km_per_s": 4.5, "lifetime_ps": 49, "percent_of_heat": 2.8}, {"branch": 3, "at": "q = (1/7, 0, 0)", "equivalent_wavevectors": 2, "frequency_cm-1": 53, "speed_km_per_s": 5.2, "lifetime_ps": 41, "percent_of_heat": 2.4}, {"branch": 2, "at": "q = (1/7, 0, 0)", "equivalent_wavevectors": 2, "frequency_cm-1": 28, "speed_km_per_s": 3.0, "lifetime_ps": 110, "percent_of_heat": 2.2}, {"branch": 2, "at": "q = (1/7, 1/5, 0)", "equivalent_wavevectors": 4, "frequency_cm-1": 33, "speed_km_per_s": 2.6, "lifetime_ps": 78, "percent_of_heat": 1.8}, {"branch": 3, "at": "q = (1/7, 0, −1/5)", "equivalent_wavevectors": 2, "frequency_cm-1": 53, "speed_km_per_s": 4.7, "lifetime_ps": 43, "percent_of_heat": 1.7}, {"branch": 3, "at": "q = (1/7, 1/5, 0)", "equivalent_wavevectors": 4, "frequency_cm-1": 63, "speed_km_per_s": 4.0, "lifetime_ps": 30, "percent_of_heat": 1.6}], "heat_capacity_weighted_anharmonic_linewidth_percent_of_frequency": 0.84, "cubic_forces_at_classical_thermal_displacements_percent_of_harmonic": 15, "four_phonon_percent_of_heat_carrying_phonons_scattering": 4, "tunnelling_percent_of_conductivity": 2}, "structure": {"cell": {"a": 5.094, "b": 9.191, "c": 9.672, "beta": 94.94}, "sites": [["Pd", "4e", 0, 0.3735, 0.25], ["Au", "4a", 0, 0, 0], ["Te", "4e", 0, 0.7044, 0.25], ["O", "8f", 0.1571, 0.4592, 0.8616], ["O", "8f", 0.19, 0.1462, 0.8661], ["O", "8f", 0.2039, 0.2213, 0.357]], "relaxed_in": "r²SCAN", "starting_structure": "a calculated one from the Alexandria database"}, "ground_state": {"method": "r²SCAN", "program": "dft", "energy_above_hull_meV_per_atom": 55, "magnetic_order": "antiferromagnetic", "kind_of_order_is_decided_in_this_method": false}, "notes_on_the_results": {"notes": ["The direction of the lowest principal value lies 6° from c.", "The conductivity would be 4% higher without four-phonon scattering, and 2% lower in the relaxation-time approximation.", "Our own correction for the longest sound waves, which phono3py's mesh samples poorly, gives 13% of the conductivity.", "The grains' walls are taken to scatter every phonon. The conductivity in grains includes 0.23 W/(m K) of tunnelling, which was calculated again with the walls' scattering added to the modes' widths. The values by axis within one grain include tunnelling.", "By the fitted force constants, the lowest optical mode at Γ is 64 cm⁻¹, moving the atoms mostly along a, with 41% of its kinetic energy on Te, 31% on Pd and 28% on O (11% on O3); and the lowest mode of the waves that double the cell, at q = (0, 0, 1/2), is 32 cm⁻¹, with 29% of its kinetic energy on Te, 27% on Au, 24% on Pd and 21% on O. Under 40 cm⁻¹ the fit can be off by tens of cm⁻¹, and can hide a weak instability. A mode can be low because its atoms are heavy, so these shares needn't show which atom is held most loosely.", "A separate calculation of its harmonic spectrum, by frozen waves, found no imaginary mode at its own wavevectors.", "The remaining notes are on the crystal's structure and ground state.", "The crystal's relaxation began in space group P-31c with 18 atoms in the primitive cell, and didn't keep that symmetry.", "The magnetic order is undecided, since the states that were compared may fill their orbitals differently.", "Against the structure on which the magnetic orders were first compared, the lowest one's relaxation strains the crystal by up to 4.8% and shifts atoms by up to 0.40 Å.", "The ground state's band edges weren't searched for again with spin–orbit coupling, so its gap with that may be too wide.", "Without a U, the gap in r²SCAN of a compound with moments on an open d shell can be several times too narrow."]}, "run_times": {"this_property": ["Drawing of randomly displaced supercells: 3 s on 4 vCPUs (AMD EPYC).", "r²SCAN single point, 42 runs (spin-polarised): from 90 s (108 atoms, 18 k-points) to 10 min (180 atoms, 12 k-points) on 16 vCPUs, summing to 2.9 h.", "r²SCAN single point, 2 runs (180 atoms, 32 k-points, spin-polarised): 5.2 to 13 min each on 32 vCPUs.", "PBEsol+U single point, 2 runs (36 atoms, 24 k-points, spin-polarised): 52 to 66 s each on 4 vCPUs (Intel Xeon).", "PBEsol+U single point, 2 runs (36 atoms, spin-polarised): 23 s (90 k-points) and 24 s (96 k-points) on 16 vCPUs (AMD EPYC).", "PBEsol+U search for the lowest filling of the orbitals (36 atoms, 6 k-points, spin-polarised, light settings): 41 s on 4 vCPUs (Intel Xeon).", "PBEsol+U relaxation (36 atoms, 54 k-points, spin-polarised, 6 steps): 62 s on 16 vCPUs (Intel Xeon).", "PBEsol+U single point with band energies, 2 runs (36 atoms, 90 k-points, spin-polarised): 44 s (bands at 48 k-points) and 48 s (bands at 121 k-points) on 16 vCPUs (AMD EPYC).", "PBEsol+U DFPT permittivity and Born charges with their ground state (36 atoms, 90 k-points, 300-point k-mesh for the density and further k-points of its own for the field's response, spin-polarised): 25 min on 32 vCPUs (Intel Xeon).", "phono3py and FourPhonon, phonon Boltzmann transport with three-phonon scattering and randomly sampled four-phonon processes, after a fit of force constants to given forces (18 atoms, 350 three-phonon q-points): 5.8 min on 16 vCPUs (AMD EPYC).", "Together these used 73 vCPU-hours."]}}